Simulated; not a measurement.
{"formula": "MnU2N3", "space_group": "Immm", "property": "surface energy and work function", "of": {"face": "(0 1 1)", "termination": "half a plane of Mn, with N at 0.61 Å beneath it as cut"}, "method": {"name": "r²SCAN on a slab", "program": "dft", "known_error": "In our r²SCAN tests on four faces of Fe and Ni, work functions were 0.25 to 1.0 eV too low, and Fe's mean surface energy matched measurement; other magnets' are untested."}, "notes": ["The slab was started in the crystal's magnetic order, and no other was tried at the face.", "Its f electrons can settle in other orbitals than the crystal's, which isn't checked directly. In our tests that moved a metal's surface energy by about 0.1 J/m², and made an oxide's far too high.", "The surface stress is rough: in our test on one face of a metal, it went from 0.8 to 1.9 N/m with the mesh and the thickness.", "The moments are sizes, for each element's outermost atoms, however deep those lie. Each is within a sphere whose radius is about 0.4 of its atom's shortest bond, so a change in that bond at the face changes the value by that alone.", "The cut leaves half of one plane on each side, and a face that ends in a whole plane can have very different values.", "The slab is bare and stoichiometric. A learned potential (PET-OMat) chose its cut and starting positions, from which r²SCAN relaxed it. A reconstruction may have been missed, and no other thickness was tried.", "The values leave out spin–orbit coupling.", "The remaining notes are on the crystal's structure and ground state.", "A partly filled 5f shell has several states in r²SCAN, and a calculation can end in one that is up to 0.1 eV per atom above the lowest, with another gap and another ranking of the magnetic orders. In our tests, r²SCAN's volumes for metals with moments on uranium ran from 4% too small to 7% too large. In our tests against measurement, r²SCAN bound U₂N₃ too strongly, by 0.12 to 0.15 eV per atom, though it had UN's formation energy right.", "DFT can miss strong correlation in the 5f bands of uranium, so the real states at the Fermi level may be quite different.", "r²SCAN can give a metal moments that are too large, or that the real one lacks, and can choose the wrong order."], "caution": "The crystal's structure or ground state is in some doubt; see the notes after the results.", "structure": {"cell": {"a": 3.359, "b": 3.803, "c": 12.154}, "sites": [["Mn", "2a", 0, 0, 0], ["U", "4i", 0, 0, 0.3545], ["N", "2d", 0.5, 0, 0.5], ["N", "4i", 0, 0, 0.1669]], "relaxed_in": "r²SCAN", "starting_structure": "a calculated one from the Materials Project", "slab": {"atoms": 36, "thickness_A": 10.9, "surface_cell": {"a": 3.36, "b": 12.74, "gamma": 90.0}}}, "values": {"surface_energy_J_per_m2": 1.84, "work_function_eV": 3.51, "tensile_surface_stress_averaged_over_directions_N_per_m": -0.3, "outer_atoms_move_out_from_slab_middle_A": {"Mn": 0.11}, "moment_within_spheres_of_topmost_atoms_μB": {"Mn": 3.77, "U": 1.32}, "their_moment_within_spheres_in_the_crystal_μB": {"Mn": 2.29, "U": 1.61}}, "ground_state": {"method": "r²SCAN", "program": "dft", "energy_above_hull_meV_per_atom": 2, "magnetic_order": "ferrimagnetic"}, "notes_on_the_results": {"notes": ["The cut breaks 18.7 Mn–U (3.09 Å), 18.7 U–N (2.55 Å), 18.7 U–U (3.59 to 3.80 Å) and 9.4 Mn–N (1.90 to 2.03 Å) bonds per nm², for the two new faces together.", "Another cut of this face gives 1.84 J/m², as the mean of its two sides.", "The remaining notes are on the crystal's structure and ground state.", "The ground state's moments on uranium are the spins alone, without the orbital moments that spin–orbit coupling brings. The real moments on uranium, and their order, may be quite different, and in many such metals they vanish."]}, "run_times": {"this_property": ["The learned potential PET-OMat, first guess at the structure, which DFT may not use (6 atoms): 13 s on 4 vCPUs (AMD EPYC).", "The learned potential PET-OMat, screening and relaxations of candidate slabs, 4 runs (at most 96 atoms): from 32 s (1 face) to 2.7 min (12 faces) on 16 vCPUs, summing to 4.7 min.", "r²SCAN relaxation in a fixed cell, 4 runs (spin-polarised, cell with vacuum): from 30 s (12 atoms, 110 k-points, 5 steps) to 4.5 min (36 atoms, 33 k-points, 7 steps) on 16 vCPUs (Intel Xeon), summing to 11 min.", "r²SCAN single point, 8 runs (spin-polarised): from 26 s (12 atoms, 255 k-points, cell with vacuum) to 3.8 min (18 atoms, 153 k-points, cell with vacuum) on 16 vCPUs (Intel Xeon), summing to 14 min.", "Together these used 7.9 vCPU-hours.", "These runs were for 4 cuts of its faces together."]}}